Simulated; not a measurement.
{"formula": "Sr5Bi3", "space_group": "P6_3/mcm", "property": "vacancy", "of": {"defect": "Sr vacancy", "site": ["Sr", "4d", "1/3", "2/3", 0], "charge": 0}, "method": {"name": "r²SCAN+rVV10 supercell, relaxed in a fixed cell", "program": "dft", "known_error": "In 25 pure metals the vacancy's energy was 0.3 eV from the measured one on average and up to 1.1 eV off; no alloy or metallic compound was checked, and of magnetic compounds only two oxides, whose O vacancies were 0.3 and 0.9 eV too high."}, "notes": ["It is in a ferromagnetic supercell of 48 atoms that repeats every 9.7 Å.", "In the compound the chemical potential of Sr is at most its element's, and wherever it is lower, the vacancy costs less by as much.", "An element's sites are numbered in the order in which the structure lists them.", "The values leave out spin–orbit coupling."], "caution": "The crystal's structure or ground state is in some doubt; see the notes after the results.", "values": {"formation_energy_with_its_atom_put_in_its_element_eV": 1.5, "the_same_with_no_atom_moved_eV": 2.61, "element_as": "fcc Sr (space group Fm-3m, ferromagnetic in r²SCAN+rVV10, unlike the real metal; the moments lower that metal by about 8 meV per Sr atom)", "change_of_net_moment_muB": -1.8}, "structure": {"cell": {"a": 9.672, "c": 7.479}, "sites": [["Sr", "4d", "1/3", "2/3", 0], ["Sr", "6g", 0.2518, 0, 0.25], ["Bi", "6g", 0.6097, 0, 0.25]], "relaxed_in": "r²SCAN+rVV10", "starting_structure": "a calculated one from the Materials Project"}, "ground_state": {"method": "r²SCAN+rVV10", "program": "dft", "energy_above_hull_meV_per_atom": 0, "magnetic_order": "ferromagnetic", "kind_of_order_is_decided_in_this_method": false}, "notes_on_the_results": {"notes": ["Of the sites that DFT relaxed, the cheapest is Sr1.", "Relaxing moves the nearest atoms: 6 Bi by 0.18 Å outwards; 8 Sr by 0.23 to 0.33 Å inwards.", "A learned potential (PET-OMat) gave DFT its first guesses, and found no other low minimum by pushing the atoms around this vacancy. From the undistorted crystal, DFT reached the same energy. Also relaxed: Sr2, 0.41 eV higher (its largest move is Sr's 0.29 Å). That comparison is only on the relaxation's coarser k-points.", "The remaining notes are on the crystal's structure and ground state.", "The magnetic order is undecided, since a rougher run with opposed spins, which are slight within the atomic spheres, ended near or below parallel spins and wasn't followed up. DFT often gives a metal weak moments that the real one lacks, so this one's may not be real."]}, "run_times": {"this_property": ["The learned potential PET-OMat, relaxations of a supercell with a vacancy (47 atoms, 2 defect positions): 37 s on 16 vCPUs (AMD EPYC).", "r²SCAN+rVV10 relaxation in a fixed cell, 4 runs (18 k-points, spin-polarised): from 63 s (48 atoms, 4 steps) to 2.1 min (47 atoms, 7 steps) on 16 vCPUs (AMD EPYC), summing to 6.4 min.", "r²SCAN+rVV10 single point, 5 runs (spin-polarised): from 9 s (16 atoms, 54 k-points) to 2.5 min (47 atoms, 108 k-points) on 16 vCPUs (AMD EPYC), summing to 4.3 min.", "Together these used 3.0 vCPU-hours.", "Its runs, timed or not, include those on the perfect crystal, but not any shared ones behind its element's energy."]}}